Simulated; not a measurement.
{"formula": "Ni2TaGa", "space_group": "Fm-3m", "property": "surface energy and work function", "of": {"face": "(1 1 0)", "termination": "Ni2TaGa, with Ni2TaGa at 2.09 Å beneath it as cut"}, "method": {"name": "r²SCAN on a slab", "program": "dft", "known_error": "In our r²SCAN tests, work functions were 0.2 eV too low on average and up to 0.7 (37 faces of 16 crystals), and five elements' mean surface energies within 21% of measurement; compounds' are untested."}, "notes": ["The slab has no spin, so any moment that Ni would take up at the face is left out.", "The surface stress is rough: in our test on one face of a metal, it went from 0.8 to 1.9 N/m with the mesh and the thickness.", "The cut breaks 16.1 Ni–Ga (2.56 Å), 16.1 Ni–Ni (2.96 Å), 16.1 Ni–Ta (2.56 Å) and 16.1 Ta–Ga (2.96 Å) bonds per nm², for the two new faces together.", "The slab is bare and stoichiometric. A learned potential (PET-OMat) chose its cut and starting positions, from which r²SCAN relaxed it. A reconstruction may have been missed, and no other thickness was tried.", "The values leave out spin–orbit coupling.", "The remaining notes are on the crystal's structure and ground state.", "A real form can lie above another if it is made at high pressure or temperature. DFT can also misrank two forms, as r²SCAN puts rutile above anatase, and hcp Co above bcc."], "values": {"surface_energy_J_per_m2": 2.09, "work_function_eV": 4.54, "tensile_surface_stress_averaged_over_directions_N_per_m": 3.3, "outer_atoms_move_out_from_slab_middle_A": {"Ni": -0.13, "Ta": 0.03, "Ga": 0.01}}, "structure": {"cell": {"a": 5.922}, "sites": [["Ni", "8c", 0.25, 0.25, 0.25], ["Ta", "4a", 0, 0, 0], ["Ga", "4b", 0.5, 0.5, 0.5]], "relaxed_in": "r²SCAN", "starting_structure": "a measured one from the Crystallography Open Database", "slab": {"atoms": 28, "thickness_A": 14.7, "surface_cell": {"a": 4.19, "b": 5.92, "gamma": 90.0}}}, "ground_state": {"method": "r²SCAN", "program": "dft", "energy_above_hull_meV_per_atom": 37, "magnetic_order": "none"}, "notes_on_the_results": {"notes": ["The remaining notes are on the crystal's structure and ground state.", "The crystal lies 37 meV per atom above another structure of this formula, one from Alexandria in space group P6_3/mmc."]}, "run_times": {"this_property": ["The learned potential PET-OMat, first guess at the structure, which DFT may not use (4 atoms): 9 s on 4 vCPUs (AMD EPYC).", "The learned potential PET-OMat, screening and relaxations of candidate slabs, 3 runs (at most 112 atoms): from 31 s (1 face) to 93 s (7 faces) on 16 vCPUs (AMD EPYC), summing to 2.8 min.", "r²SCAN relaxation in a fixed cell, 5 runs (cell with vacuum): from 17 s (20 atoms, 81 k-points, 5 steps) to 73 s (40 atoms, 45 k-points, 6 steps) on 16 vCPUs (AMD EPYC), summing to 3.6 min.", "r²SCAN single point, 6 runs: from 21 s (20 atoms, 169 k-points, cell with vacuum) to 66 s (40 atoms, 104 k-points, cell with vacuum) on 16 vCPUs (AMD EPYC), summing to 4.0 min.", "r²SCAN single point, 4 runs: from 26 s (4 atoms, 3,211 k-points) to 89 s (8 atoms, 1,976 k-points) on 4 vCPUs (AMD EPYC), summing to 3.4 min.", "Together these used 3.0 vCPU-hours.", "These runs were for 5 cuts of its faces together."]}}